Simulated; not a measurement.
{"formula": "Cu2MnSiSe4", "space_group": "I-42m", "property": "band gap", "method": {"name": "HSE06, without phonons or spin–orbit coupling", "program": "dft", "known_error": "In our tests on 44 magnetic insulators of 3d metals, HSE06 missed the measured gap, mostly an edge of absorption, by 0.7 eV on average, and was usually too wide."}, "notes": ["Whether the gap is direct is judged in the zone of the magnetic cell, which is twice as large as the crystal's primitive cell and folds its bands.", "The remaining notes are on the crystal's structure and ground state.", "r²SCAN can choose the wrong magnetic order, or give one to a crystal that really has none."], "values": {"band_gap_eV": 1.99, "gap_type": "direct", "least_direct_gap_eV": 1.99}, "structure": {"cell": {"a": 5.64, "c": 10.888}, "sites": [["Cu", "4d", 0, 0.5, 0.25], ["Mn", "2a", 0, 0, 0], ["Si", "2b", 0, 0, 0.5], ["Se", "8i", 0.231, 0.231, 0.373]], "relaxed_in": "r²SCAN", "starting_structure": "a calculated one from the Alexandria database"}, "ground_state": {"method": "r²SCAN", "program": "dft", "energy_above_hull_meV_per_atom": 2, "band_gap_eV": 1.16, "magnetic_order": "antiferromagnetic"}, "run_times": {"this_property": ["HSE06 single point with band energies (16 atoms, 25 k-points, bands at 6 k-points, spin-polarised): 67 s on 16 vCPUs (AMD EPYC)."]}}